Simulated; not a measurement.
{"formula": "Pu2Ti2O7", "space_group": "C2/m", "property": "relaxed structure and formation energy", "method": {"name": "r²SCAN", "program": "dft", "known_error": "On compounds of Pa to Cm in our tests, with or without rVV10, it missed over 50 measured formation enthalpies by 0.07 to 0.08 eV per atom and 147 volumes by 2.2% on average."}, "notes": ["A learned potential took the relaxation's first steps, and DFT finished it. No distortion of lower symmetry was looked for, except any that an order of spins or orbitals brings, so the crystal may be unstable against one.", "The values with spin–orbit coupling rest on a further run, with no atom moved and the spins started along c. All the others leave it out. With Pa to Cm we haven't tested the coupling's effect on the formation energy against measurement, and it can differ much between functionals and between programs.", "The hull is built from a list of measured and predicted phases of these elements, in the same method. Most of those were relaxed by a learned potential and then loosely by DFT, which in a few left the potential's cell as it was.", "In our tests the cohesive energies of 22 transition metals missed by 0.4 eV per atom on average, and a compound carries its elements' errors in proportion.", "In our tests the cohesive energies of Th to Cm missed by up to 1 eV per atom.", "The density takes Pu's mass number as 244.", "A label such as O1 counts that element's sites, in the structure's order.", "A partly filled 5f shell has several states in r²SCAN, and a calculation can end in one that is up to 0.1 eV per atom above the lowest, with another gap and another ranking of the magnetic orders.", "The moments on plutonium are the spins alone, without the orbital moment, which opposes the spin and is usually as large or larger. The real moments on plutonium, and their order, may be quite different, or they may vanish. With five 5f electrons plutonium's real moment is about 1 μB at most, and with six it is zero, so a larger spin here doesn't mean a larger real moment.", "Plutonium has no stable isotope, so this crystal is radioactive.", "Its gap is called direct or indirect in the zone of the magnetic cell, which is twice as large as the crystal's primitive cell and folds its bands. r²SCAN puts the filled 5f levels of plutonium too high and the empty ones too low, so the real gap may be much wider than r²SCAN's, as it was by 1.5 to 2 eV in our tests of three dioxides.", "With spin–orbit coupling a gap in r²SCAN is usually too narrow, so it needn't be nearer the real one than the gap without.", "r²SCAN can choose the wrong magnetic order, or give one to a crystal that really has none."], "values": {"formation_energy_eV_per_atom": -3.39, "energy_above_hull_meV_per_atom": 94, "cohesive_energy_eV_per_atom": 6.64, "band_gap_eV": 0.82, "gap_is_direct": false, "least_direct_gap_eV": 0.86, "density_g_per_cm3": 6.64, "volume_Å3_per_atom": 15.82, "magnetic_order": "antiferromagnetic", "kind_of_order_is_decided_in_this_method": true, "net_moment_μB_per_formula_unit": 0.0, "formation_energy_with_spin_orbit_eV_per_atom": -3.377, "band_gap_with_spin_orbit_eV": 0.7, "dimensions_of_bonding": 3, "is_polar": false, "nearest_neighbours_Å": {"Ti–O": 1.82, "Pu–O": 2.34}, "neighbours": {"Pu": "6 O (2 at 2.34, 2 at 2.36 and 2 at 2.37 Å)", "Ti": "4 O (2 at 1.82, 1 at 1.83 and 1 at 1.84 Å) [TiO₄ tetrahedron, angles 105 to 114°]", "O1": "2 Ti at 1.83 Å (180° apart)", "O2": "1 Ti at 1.84 Å and 2 Pu at 2.36 Å", "O3": "1 Ti at 1.82 Å and 2 Pu at 2.34 and 2.37 Å"}, "shortest_distances_of_other_pairs_Å": {"Pu–Ti": 3.61, "Ti–Ti": 3.66, "Pu–Pu": 3.7}, "lowest_mixture_of_other_formulas": [{"formula": "Pu2TiO5", "space_group": "Pnma", "share_of_atoms": 0.727, "formation_energy_eV_per_atom": -3.495, "structure_is_by_analogy": true}, {"formula": "TiO2", "space_group": "I4_1/amd", "share_of_atoms": 0.273, "formation_energy_eV_per_atom": -3.326, "structure_is_from": "the Materials Project"}], "energy_above_that_mixture_meV_per_atom": 59}, "structure": {"cell": {"a": 7.107, "b": 9.609, "c": 5.201, "beta": 101.6}, "sites": [["Pu", "4g", 0, 0.3077, 0], ["Ti", "4i", 0.2355, 0, 0.4082], ["O", "2c", 0, 0, 0.5], ["O", "4i", 0.4096, 0, 0.7219], ["O", "8j", 0.2398, 0.1579, 0.2147]], "relaxed_in": "r²SCAN", "before_relaxation": {"source": "a calculated one from the Open Quantum Materials Database", "space_group": "C2/m", "cell": {"a": 7.01, "b": 9.707, "c": 5.271, "beta": 101.63}, "sites": [["Pu", "4g", 0, 0.3079, 0], ["Ti", "4i", 0.2406, 0, 0.4071], ["O", "2c", 0, 0, 0.5], ["O", "4i", 0.4175, 0, 0.7216], ["O", "8j", 0.2373, 0.1595, 0.2166]]}}, "notes_on_the_results": {"notes": ["Through its 6 O, Pu shares edges with 3 Pu, and corners with 6 Ti. Through its 4 O, Ti shares corners with 6 Pu and 1 Ti (Ti–O–Ti 180°).", "The formation energy is relative to distorted δ-Pu (not its usual form, antiferromagnetic in r²SCAN, unlike the real metal), ω-Ti (lower in r²SCAN than its usual form) and O₂ molecules.", "The crystal lies 94 meV per atom above another structure of this formula, one built by analogy in space group Fd-3m. That structure has a formation energy of −3.484 eV per atom and 12.3 Å³ per atom, and is listed with 22 atoms in its primitive cell. On its own mesh of k-points, that structure's gap is 0.5 eV in r²SCAN (a full calculation may find another magnetic order, and a gap that differs by about 1 eV).", "The TiO₂ in the mixture lies 14 meV per atom below its usual form, which is in space group P4_2/mnm (COD 9001681)."]}, "run_times": {"relaxation_and_ground_state": ["The learned potential PET-OMat, first guess at the structure, which DFT may not use (11 atoms): 13 s on 4 vCPUs (Intel Xeon).", "r²SCAN single point, 5 runs (11 atoms, spin-polarised): from 29 s to 68 s (both of those: 120 k-points, light settings) on 4 vCPUs (Intel Xeon), summing to 3.5 min.", "r²SCAN single point, 13 runs (spin-polarised): from 11 s (22 atoms, 60 k-points, light settings) to 1.9 min (22 atoms, 120 k-points) on 16 vCPUs (Intel Xeon), summing to 7.0 min.", "r²SCAN relaxation, 2 runs (120 k-points, spin-polarised): 79 s (11 atoms, 9 steps) and 13 min (22 atoms, 11 steps) on 16 vCPUs (Intel Xeon).", "r²SCAN single point with band energies, 3 runs (22 atoms, spin-polarised): from 57 s (48 k-points, bands at 14 k-points) to 3.8 min (120 k-points, bands at 224 k-points) on 16 vCPUs (Intel Xeon), summing to 8.0 min.", "r²SCAN+SOC single point with band energies, 2 runs (22 atoms, 48 k-points): 12 min (bands at 14 k-points) and 52 min (with a search for the band edges over many further k-points) on 16 vCPUs (Intel Xeon).", "Together these used 25 vCPU-hours."]}}